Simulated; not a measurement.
{"formula": "NH4Cl", "space_group": "P-43m", "property": "the elastic constants, and the bulk, shear and Young's moduli", "method": {"name": "small strains, starting from the crystal as relaxed in rev-vdW-DF2", "program": "VASP 6.6.1", "run_in": "rev-vdW-DF2", "as_run": ["VASP strained the relaxed crystal, in rev-vdW-DF2."], "in_general": "The cell is strained slightly along each independent direction, its atoms are relaxed, and the elastic constants are read from the stresses, in the ground state's own method and magnetic order. The moduli are Hill's means for a dense polycrystal at 0 K. They say how a perfect crystal gives at first, and nothing of when it yields or breaks. Our DFT code, VASP or ABINIT gives the forces and stresses, and our own scripts fit the constants to them. Outside our DFT code they also relax the atoms, and they correct VASP's stress for its cutoff.", "caveats": ["The moduli of chains, molecules or separate atoms can depend strongly on how dispersion forces are treated. In our tests on seven such crystals, rVV10 multiplied r²SCAN's bulk modulus by 1.0 to 2.1, most in a noble gas and least in those with hydrogen bonds.", "At room temperature it is cubic, with its NH₄ ions in two orientations at random. This is the cubic form that it takes when cold, in which they all have the same."]}, "notes": ["VASP strained the relaxed crystal, in rev-vdW-DF2.", "The moduli of chains, molecules or separate atoms can depend strongly on how dispersion forces are treated. In our tests on seven such crystals, rVV10 multiplied r²SCAN's bulk modulus by 1.0 to 2.1, most in a noble gas and least in those with hydrogen bonds."], "values": {"bulk_modulus_in_GPa": 26, "shear_modulus_in_GPa": 15, "Young's_modulus_in_GPa": 38}, "structure": {"cell": {"a": 3.82}, "sites": [["N", "1a", 0, 0, 0], ["H", "4e", 0.1579, 0.1579, 0.1579], ["Cl", "1b", 0.5, 0.5, 0.5]], "relaxed_in": "rev-vdW-DF2", "starting_structure": "a calculated one from the Materials Project"}, "notes_on_the_results": {"notes": ["Elastic constants in GPa (atoms relaxed under strains of about 1%): C₁₁ = 46.8, C₁₂ = 16.2, C₄₄ = 14.6.", "A polycrystal, by Hill's mean: bulk modulus 26.4 GPa, shear modulus 14.9 GPa, Young's modulus 37.6 GPa, Poisson's ratio 0.26."]}, "run_times": {"this_calculation": ["The learned potential PET-OMat, finite-difference Hessian to precondition DFT's relaxation, 2 runs (6 atoms): 6 to 7 s each on 4 vCPUs (Intel Xeon).", "VASP, rev-vdW-DF2 relaxation in a fixed cell for the elastic constants, 2 runs (6 atoms, 500 k-points, 3 steps): 63 to 64 s each on 16 vCPUs (AMD EPYC).", "Together these used 35 vCPU-minutes."]}}